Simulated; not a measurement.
{"material": "amorphous Hf₅₁Sr₃₄La₁₅ oxide", "nominal_atomic_percent": {"Hf": 19.73, "La": 5.8, "O": 61.32, "Sr": 13.15}, "how_its_cells_were_made": "The learned potential PET-MAD-S 1.6 cooled 6 melts of about 102 atoms (starting temperature 4500 K) at 98 to 300 K/ps, with its pressure corrected to DFT's, to 45% of their starting temperature, and then to 300 K in a few ps. VASP, in r²SCAN+rVV10 without spin, then relaxed each glass's atoms and volume at 0 K. Springs kept the hot anions from pairing. So fast a quench leaves more disorder than a real glass has, and the composition may really crystallise or unmix.", "cell": "Number 1 of 6. One cell's values scatter about the glass's.", "atoms_in_the_cell": {"Hf": 20, "La": 6, "O": 62, "Sr": 13}, "structure": {"method": "A learned potential's quench, last relaxed in r²SCAN+rVV10 by our DFT code.", "cubic_cell_side_angstrom": 11.629, "positions_angstrom": {"Hf": [[2.67, 1.41, 7.91], [0.72, 2.32, 1.81], [9.67, 4.02, 8.89], [4.59, 7.36, 2.1], [8.2, 10.59, 0.34], [7.55, 3.06, 6.62], [9.56, 2.46, 3.36], [1.52, 3.37, 4.49], [2.38, 8.65, 4.22], [11.26, 7.16, 9.61], [10.72, 10.83, 2.64], [6.84, 1.15, 2.08], [3.74, 6.52, 10.72], [1.06, 4.15, 10.16], [11.1, 5.87, 4.07], [5.74, 10.2, 3.78], [4.76, 5.55, 5.04], [8.27, 9.42, 8.98], [5.34, 11.45, 7.23], [5.22, 9.45, 10.05]], "La": [[11.09, 9.06, 5.83], [7.17, 1.41, 9.5], [9.85, 4.94, 0.92], [1.0, 7.55, 1.14], [4.54, 4.1, 8.51], [10.95, 1.88, 6.67]], "O": [[7.56, 0.89, 0.16], [11.06, 11.47, 6.01], [3.9, 7.98, 9.4], [1.32, 0.27, 8.71], [6.44, 6.5, 5.46], [4.14, 10.56, 11.11], [8.75, 4.71, 10.4], [9.72, 4.49, 3.45], [6.88, 1.14, 6.91], [11.52, 1.95, 3.93], [4.29, 10.12, 8.23], [9.39, 7.76, 9.62], [5.09, 5.15, 10.47], [0.47, 0.35, 1.31], [9.08, 2.13, 8.26], [6.07, 3.78, 5.44], [2.37, 1.92, 3.07], [9.79, 7.03, 4.95], [0.28, 4.57, 5.51], [8.98, 2.2, 5.33], [6.9, 10.63, 1.95], [5.1, 7.72, 0.16], [7.67, 2.87, 2.65], [0.99, 7.23, 4.51], [11.16, 2.87, 9.77], [3.99, 5.71, 6.9], [9.86, 9.78, 1.21], [6.49, 0.46, 3.99], [0.79, 9.92, 3.41], [3.88, 7.37, 4.53], [0.75, 8.43, 10.66], [2.94, 8.53, 2.18], [9.16, 10.94, 10.14], [1.66, 2.14, 6.23], [7.2, 9.25, 10.98], [11.34, 5.23, 8.69], [0.93, 4.28, 2.78], [9.7, 9.84, 4.04], [4.98, 1.69, 1.87], [2.03, 9.44, 6.0], [0.09, 5.76, 11.21], [3.35, 4.07, 4.56], [6.02, 10.09, 5.79], [1.65, 3.09, 0.18], [10.44, 2.71, 1.45], [8.9, 4.55, 7.09], [0.28, 7.86, 7.88], [8.04, 6.19, 1.4], [6.06, 8.36, 3.01], [2.28, 3.16, 8.77], [5.05, 5.54, 2.88], [6.76, 8.08, 8.62], [3.75, 0.59, 6.28], [10.82, 6.76, 2.25], [9.02, 9.42, 7.16], [9.2, 0.56, 2.71], [6.72, 3.48, 8.42], [2.36, 5.63, 9.56], [3.83, 10.53, 3.72], [6.63, 10.83, 8.9], [3.01, 6.18, 0.94], [4.61, 1.48, 8.6]], "Sr": [[11.26, 0.55, 10.5], [4.67, 1.96, 4.45], [1.54, 5.94, 7.05], [2.0, 9.52, 8.69], [3.18, 11.38, 1.45], [7.21, 6.6, 10.79], [4.94, 8.07, 6.96], [8.43, 11.34, 5.5], [7.39, 5.12, 3.47], [8.65, 8.09, 2.76], [1.76, 0.05, 4.88], [8.3, 6.89, 6.85], [3.63, 3.89, 1.73]]}}, "density": {"method": "The volume that VASP's r²SCAN+rVV10 gave after the learned potential's quench.", "known_error": "It was 4% from the measured density (root mean square) in 45 oxide glasses and dense films.", "g_per_cm3": 6.9}, "thermal_conductivity": {"method": "Calculated by the harmonic theory of Allen and Feldman, in r²SCAN+rVV10 without spin, by our plane-wave PAW DFT code. That relaxed the cell's atoms again at its volume, to 0.003 eV/Å, and found its force constants by perturbation theory, at 500 eV and Γ. They were interpolated to 4×4×4 wavevectors, with the long-ranged forces of the Born charges. A mode's diffusivity sums its couplings to the others by the heat flux, and we gave that sum's delta function a Gaussian's standard deviation of 0.88 meV, which is four spacings of the lower half of the modes. The modes have Bose–Einstein statistics, and the structure is frozen at every temperature. Anharmonicity, the long free paths of sound waves, any electrons' heat and a film's interfaces are left out.", "known_error": "It usually reads low, and it failed its check on films. For about 55 bulk oxide glasses at room temperature, it gave a median 0.8 of the measured value, and 0.65 to 1.1 for eight in ten. About a quarter of those were measured as diffusivities, which we multiplied by our own heat capacities. For 19 oxide and nitride films the median was 0.8 too, but that range was 0.5 to 1.6, and it predicted the changes between one laboratory's films no better than assuming none. In–Zn and In–Ga–Zn oxides read 0.45 to 0.75, and no oxide of Hf or Zr could be checked. Other temperatures are nearly unchecked, and the cold values can be much lower still, as Si₃N₄'s was at 100 K.", "at_300_k_w_per_m_k": 0.634, "along_x_y_and_z_at_300_k_w_per_m_k": [0.667, 0.638, 0.598], "by_temperature_w_per_m_k": {"100 K": 0.369, "150 K": 0.476, "200 K": 0.549, "250 K": 0.599, "300 K": 0.634, "400 K": 0.676, "500 K": 0.698, "600 K": 0.712}}, "dielectric_response": {"method": "Perturbation theory in r²SCAN+rVV10 by our DFT code, on a shifted 2×2×2 mesh, with the ions' part from the harmonic modes at Γ. One soft mode can dominate that part in a cell.", "known_error": "These weren't themselves checked against measurements. In 356 oxide cells both constants were a median 2% above those of a method in VASP, whose static constant erred by about 25% against measured oxides. That one was 1.6 to 1.8 times too high for five of nine films with much La or Zr, and only 0.4 to 0.6 of the four highest measured constants, those of Nb₂O₅, SrTa₂O₆, LaLuO₃ and a bismuth borate.", "electronic_dielectric_constant": 3.71, "static_dielectric_constant": 15.9, "mean_born_charges_e": {"Hf": 4.53, "La": 4.01, "O": -2.38, "Sr": 2.53}}, "notes_on_the_results": {"remarks": ["1 of the 6 melts showed Bragg peaks at first, and ended amorphous only when cooled again, faster."]}, "run_times": ["r²SCAN+rVV10 relaxation, perturbation theory with a field and Allen–Feldman sums in our DFT code (101 atoms): 984 s on 16 vCPUs (AMD EPYC)."]}